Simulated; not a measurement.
{"formula": "Sr2Pd4SnBi3", "space_group": "P-4m2", "property": "Mössbauer parameters", "of": {"nucleus": "119Sn"}, "method": {"name": "r²SCAN+rVV10", "program": "dft", "known_error": "In our tests its isomer shifts missed 27 measured ones by 0.12 mm/s on average, and its splittings were typically a quarter off, and too large for tin(II)."}, "notes": ["The parameters are for atoms at rest. Velocities are for the γ ray of 23.87 keV. The splitting has the sign of eQVzz, for the excited level's tabulated quadrupole moment Q of −132 mb (Stone, IAEA, INDC(NDS)-0833, 2021).", "The isomer shift is against CaSnO₃ or SnO₂, from the density at the nucleus by a straight line that is fitted to the measured shifts of 27 sites. How well it ranks similar crystals hasn't been tested.", "Spin–orbit coupling is left out, which can move the gradients at and beside Sn and Bi. In our tests it moved some heavy elements' by next to nothing, and Bi's in Bi₂Se₃ by over half."], "values": {"sites": {"Sn": {"isomer_shift_mm_per_s": 2.05, "quadrupole_splitting_mm_per_s": 1.02, "Vzz_1e21_V_per_m2": -12.3, "asymmetry": 0, "Vzz_axis": "along c"}}}, "structure": {"cell": {"a": 4.731, "c": 10.959}, "sites": [["Sr", "2g", 0, 0.5, 0.2403], ["Pd", "1a", 0, 0, 0], ["Pd", "1b", 0.5, 0.5, 0], ["Pd", "2g", 0, 0.5, 0.626], ["Sn", "1c", 0.5, 0.5, 0.5], ["Bi", "1d", 0, 0, 0.5], ["Bi", "2g", 0, 0.5, 0.8718]], "relaxed_in": "r²SCAN+rVV10", "starting_structure": "a calculated one from the Alexandria database"}, "ground_state": {"method": "r²SCAN+rVV10", "program": "dft", "energy_above_hull_meV_per_atom": 39, "magnetic_order": "none"}, "notes_on_the_results": {"notes": ["By Löwdin's projections, Sn's valence shell holds 1.46 s and 2.72 p electrons, of which the p orbital along the axis of Vzz holds 1.06 electrons, and the two across it 0.83 each on average. These counts move charge from anions to cations, so they compare only between sites with like neighbours, and to about 0.03 electron. In our tests such counts followed large changes of a gradient, but not always those of about 10%. In a few test crystals an s electron was worth about +3.6 mm/s of shift, and a p electron −0.4."]}, "run_times": {"this_property": ["r²SCAN+rVV10 single point with electric field gradients, 2 runs (10 atoms): 21 s (768 k-points) and 36 s (1,620 k-points) on 16 vCPUs (AMD EPYC).", "r²SCAN+rVV10 single point (10 atoms, 384 k-points): 50 s on 4 vCPUs (AMD EPYC).", "Together these used 19 vCPU-minutes."]}}